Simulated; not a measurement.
{"formula": "VMoRuPt", "space_group": "Pmmm", "property": "magnetic ground state among collinear orders", "method": {"name": "r²SCAN", "program": "dft", "known_error": "On metals of V to Ni other than oxides and halides in our tests, it told rightly whether a magnet has a net moment or is an antiferromagnet in 82 of 96, made strong magnets' net moments 14% too large on average, and gave moments to 13 of 22 that have no magnetic order. Its competing phases and elements may have used any of our builds. Put on one zero, their energies agreed within 0.13 meV per atom in nine of ten, but about one magnetic run in fifty ended in another state."}, "notes": ["The values leave out spin–orbit coupling."], "structure": {"cell": {"a": 3.808, "b": 3.815, "c": 3.928}, "sites": [["V", "1a", 0, 0, 0], ["Mo", "1d", 0.5, 0, 0.5], ["Ru", "1g", 0, 0.5, 0.5], ["Pt", "1f", 0.5, 0.5, 0]], "relaxed_in": "r²SCAN", "starting_structure": "a calculated one from the Alexandria database"}, "values": {"magnetic_order": "none", "kind_of_order_is_decided_in_this_method": true, "net_moment_μB_per_formula_unit": 0.0}, "ground_state": {"method": "r²SCAN", "program": "dft", "energy_above_hull_meV_per_atom": 61}, "notes_on_the_results": {"notes": ["No lower state came from starting with parallel or opposed spins."]}}